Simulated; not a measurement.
{"fragment": "H", "formula": "H", "covered_by": "(EtCp)*, 4 in the cell, or 2.2 a nm²", "abbreviations": {"EtCp": "ethylcyclopentadienyl, C7H9"}, "face": "Ir(211)", "about": "Part of a network of reactions for the thermal atomic layer deposition of Ir on itself. The slab was cut from the crystal at rev-vdW-DF2's lattice (a = 3.859 Å), and is 8.5 Å thick, with its lowest 50% of atoms held. It has (111) terraces three atoms wide, between (100) steps. In rev-vdW-DF2's tests of this slab with Cl, CO and an adatom, a finer k-mesh than the energies' moved an energy of adsorption by up to 0.008 eV (0.4%), a wider cell (where the site was the same) by 0.009 eV (0.5%), and more held layers by 0.02 eV (1.2%), where the percentages are of those energies' mean size.", "method": "Plane-wave PAW DFT in our DFT code. rev-vdW-DF2 made the structures and vibrations, from starts that learned potentials proposed, and r²SCAN+rVV10, optB88-vdW and RPBE are single points on those structures. optB88-vdW is close kin to rev-vdW-DF2, so their agreement shows little. RPBE has no dispersion, so it binds large fragments too weakly, to the slab and to each other. A star marks what is adsorbed. Energies are electronic, with no zero-point energy unless they say so. PET-MAD ran with D3 dispersion. The slab is Ir120, with its lowest 60 atoms held, in a cell of 1.82 nm² by 27.5 Å, with a dipole correction. Its k-mesh is 2×2 shifted for structures and 2×2 shifted for energies, which are extrapolated from a Gaussian smearing of 0.2 eV. Each energy had a search for lower electronic states. rev-vdW-DF2's also tested for a magnet, and the other methods have spin only where it found one. In a bond or a structure the slab's atoms are marked (s) and the layer's (l), and z is from the slab's highest atom under the layer alone. Atoms count as bonded within 1.22 times the sum of their covalent radii plus 0.1 Å, and hollows of different stacking aren't told apart. Wavenumbers are with the slab held still, so by the reduced mass the stretch of a bond to one of its atoms is too low, by up to about half where that atom is much the lighter. The layer is held still too, so the stretch of a heavy atom's bond to one of its light atoms can be several times too low. The layer's copies are spectators, and whatever the equation names is added to them. Every structure has that same count, which stay whole on the slab but are arranged anew, and its energy is taken against the layer alone, as its own search arranged it, which needn't be the lowest way. What is added can squeeze the spectators into the rest of a small cell, which can cost more than on a wide face at this coverage. Only a metal atom that is added, bare or in a complex, may bond to spectators, and not if one of its ligands is their like. Any other bond to one counts as another species, and so as another step. Whether such a layer would form, or last at a process's temperature, isn't tested here.", "the_layer_alone_in_rev-vdW-DF2": {"copies_by_their_bonds": {"C to 1 Ir (×4)": 2, "C to 1 Ir (×5)": 2}}, "known_errors": ["Against 9 binding energies of H, O and small molecules on Ru, Rh and Ir, derived from measurements, the mean absolute error was 0.33 eV (29% of the mean size) in rev-vdW-DF2, 0.49 (43%) in r²SCAN+rVV10, 0.33 (29%) in optB88-vdW and 0.29 (25%) in RPBE. In rev-vdW-DF2, all of them were too strong. RPBE's error is mostly that of NH₃ and two alkanes, which it binds too weakly or not at all. In rev-vdW-DF2, 7 differences between them of over 0.2 eV (0.61 on average) were 25% off, and 100% had the right sign. So rev-vdW-DF2 missed our pass mark (0.2 eV and 25%, with differences under 50% off and 85% right in sign). Trends between faces are barely tested. No measured case had a halogen, a precursor or a large ligand, or was on Mo or a compound.", "That check is of clean faces. Among spectators only two values were checked, water's binding among O on Ru and CO's barrier to burning among O on Rh (with 0.44 of a layer, against the measured 0.5), and the mean absolute error was 0.18 eV (20% of the mean size) in rev-vdW-DF2, 0.33 (37%) in r²SCAN+rVV10, 0.18 (21%) in optB88-vdW and 0.27 (30%) in RPBE. These are too few for a pass.", "A lower arrangement may exist. A fragment that is no step's reactant has seldom had such a start.", "Of 161 random states and tops on covered faces, a search twice as long from another seed found one lower by over 0.1 eV for 29 (18%), by 1.12 eV at most, and only a higher one for 25. It found one for 1 of the 2 that had none.", "In 14 random cases with no spin in the narrower cells, VASP's r²SCAN+rVV10 gave the saddles' heights over their two ends within 0.008 eV of this program's on average (1.0% of their mean size), and 0.04 eV at worst."], "search": "The learned potential PET-MAD relaxed 66 starts, and then 32 changes to the lowest. Some were set aside, as it bonded to a spectator (6 starts); a spectator broke up (4 starts). Another learned potential relaxed the lowest again. DFT relaxed 4 of the proposed structures.", "reaction": "0.5 H2(g) → H*", "its_energy_eV": {"covered": {"rev-vdW-DF2": -0.63, "r²SCAN+rVV10": -0.74, "optB88-vdW": -0.6, "RPBE": -0.47, "range": "0.27 eV, 44% of their mean size (0.14 eV without RPBE)", "signs": "agree"}, "clean": {"rev-vdW-DF2": -0.77, "r²SCAN+rVV10": -0.91, "optB88-vdW": -0.71, "RPBE": -0.65}}, "rise_from_the_clean_face_eV": {"rev-vdW-DF2": 0.14, "r²SCAN+rVV10": 0.17, "optB88-vdW": 0.11, "RPBE": 0.18, "range": "0.07 eV, 47% of their mean size (0.06 eV without RPBE)", "signs": "agree"}, "in_rev-vdW-DF2": {"bonded": "H to 1 Ir", "bonded_on_the_clean_face": "H to 2 Ir", "bonds_to_the_slab_Å": {"H1–Ir(s)": [1.61]}, "bader_charge_e": -0.15, "work_function_eV": {"the_layer_alone": 3.84, "with_it": 3.87}, "wavenumbers_cm-1": "206 494 2059", "to_the_nearest_spectators_Å": ["H1–H(l) 2.18", "H1–H(l) 2.36", "H1–H(l) 2.85"], "structure_Å": "H1 0.00 0.00 1.48; Ir(s) -0.42 -0.09 -0.08; H(l) 1.37 -1.35 2.51; H(l) 0.38 2.15 2.36; H(l) -2.57 -0.24 2.70"}, "notes": ["Some of the clean face's values are from a cell of another width."], "run_times": ["a search for a fragment's layers with the learned potential PET-MAD (280 atoms): 9,107 s on 16 vCPUs (Intel Xeon).", "anneals by molecular dynamics, and relaxations with a learned potential, and not DFT (184 atoms): 149 s on one shared H100.", "relaxations with a learned potential, and not DFT, 2 runs (184 to 185 atoms): 1 to 2 s each on one shared H100.", "rev-vdW-DF2 relaxation of a slab in our DFT code, 8 runs (184 to 185 atoms): 539 to 1,999 s each on 16 vCPUs (AMD EPYC, Intel Xeon).", "rev-vdW-DF2 single point on a slab in our DFT code, with a search for lower electronic states, 4 runs (184 to 185 atoms): 191 to 893 s each on 16 vCPUs (AMD EPYC, Intel Xeon).", "a search for a fragment's poses with the learned potential PET-MAD (121 atoms): 80 s on 16 vCPUs (Intel Xeon).", "a search for a fragment's poses among spectators with the learned potential PET-MAD (185 atoms): 694 s on 16 vCPUs (Intel Xeon).", "r²SCAN+rVV10 single point on a slab in our DFT code, with a search for lower electronic states, 2 runs (184 to 185 atoms): 364 to 634 s each on 16 vCPUs (AMD EPYC, Intel Xeon).", "optB88-vdW single point on a slab in our DFT code, with a search for lower electronic states, 2 runs (184 to 185 atoms): 200 to 606 s each on 16 vCPUs (Intel Xeon).", "RPBE single point on a slab in our DFT code, with a search for lower electronic states, 2 runs (184 to 185 atoms): 99 to 123 s each on 16 vCPUs (AMD EPYC, Intel Xeon).", "rev-vdW-DF2 force constants of an adsorbate by finite differences in our DFT code (185 atoms): 283 s on 16 vCPUs (AMD EPYC)."]}